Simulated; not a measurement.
{"material": "amorphous In₈₄Sn₁₆ oxide", "family": "amorphous oxide semiconductors", "design": {"base": "In", "second": "Sn", "second_percent": 16, "third": null, "third_percent": 0, "fourth": null, "fourth_percent": 0}, "nominal_atomic_percent": {"In": 32.56, "O": 61.24, "Sn": 6.2}, "method": "One cell of this glass, which learned potentials quenched from the melt and DFT then relaxed. One cell's values scatter about the glass's. Springs kept the hot anions from pairing. So fast a quench leaves more disorder than a real glass has, and the composition may really crystallise or unmix. VASP then calculated the cells in r²SCAN+rVV10 at one k-point, without spin. A cell counts as relaxed if no force is over 0.15 eV/Å. A learned potential proposes how the ions follow a strain or a field, and directions in which it slides are pinned. That can leave one cell's modulus a fifth too high. The moduli are Voigt's averages, an upper bound. Neighbours are counted within 1.32 times the cation's usual distance to its three nearest anions, and their means are over the cations. The mean bond length averages each kind of bond's median. The formation energy is from the elements' crystals and molecules, whose runs had their own cutoff and k-meshes, with no correction. The electrons' responses are plain r²SCAN's. ε∞ is from our DFT code, by perturbation theory on a 3×3×3 mesh, with the cells as VASP had relaxed them. The ions' part of κ is VASP's, with Born charges from a finite field at one k-point. The spectrum is VASP's, of independent electrons on a 3×3×3 mesh, with the empty bands raised by HSE06's shift. Tauc's line is fitted where α is 30,000 to 200,000 per cm, and no gap is given where it ends well below the cells' lowest transitions. The index is at 633 nm, from our DFT code's ε∞, with that spectrum's dispersion.", "check_against_measurements": {"summary": "Against measurements on dense films and bulk glasses of oxides and oxynitrides, this method's mean error, and its root-mean-square error in a change, were: density 1% low and 5% (45 cases); Young's modulus 18% low and 21% (29 cases); index 1% high and 3% (34 cases); dielectric constant κ 3% low and 37% (76 cases); Tauc gap 13% low and 23% (31 cases, and 1 with no value). Over amorphous materials of all sorts, they were 1% high and 2% for 50 bond lengths, and 1% high and 13% for 53 coordination numbers. No formation energy or thermal conductivity was compared. Those cases had ε∞ from VASP's finite field at one k-point, so the index and κ with our DFT code's ε∞ haven't been compared with measurements.", "properties": {"density": {"bar": "met", "least_change_taken_as_resolved": "12%"}, "Young's modulus": {"bar": "missed, with an error in a change of 21% (23% among films), against a bar of 11% and 64% for predicting no change", "least_change_taken_as_resolved": "26%"}, "refractive index": {"bar": "missed, with an error in a change of 4.1% among films, against a bar of 3.5% and 19% for predicting no change", "least_change_taken_as_resolved": "7%"}, "dielectric constant κ": {"bar": "missed, with an error in a change of 37% (45% among films), against a bar of 15% and 90% for predicting no change", "least_change_taken_as_resolved": "57%"}, "mean bond length": {"bar": "missed, with an error in a change of 2.7% among films, against a bar of 2% and 22% for predicting no change", "least_change_taken_as_resolved": "4%"}, "mean coordination number": {"bar": "missed, with an error in a change of 13% (15% among films), against a bar of 10% and 69% for predicting no change", "least_change_taken_as_resolved": "17%"}}}, "atoms_in_the_cell": {"In": 32, "O": 60, "Sn": 6}, "density_g_per_cm3": 7.025, "youngs_modulus_gpa": 129.387, "mean_coordination": 5.789, "mean_bond_length_angstrom": 2.156, "formation_energy_ev_per_atom": -1.786, "static_dielectric_constant": 17.704, "refractive_index": 2.237, "bulk_modulus_gpa": 122.992, "shear_modulus_gpa": 48.838, "electronic_dielectric_constant": 4.623, "hse06_gap_between_levels_at_gamma_ev": 2.039, "failures": [], "structure_from_the_learned_potential": {"cubic_cell_side_angstrom": 10.835, "positions_angstrom": {"In": [[8.533, 3.915, 1.02], [3.962, 8.146, 8.433], [1.42, 7.519, 3.3], [4.001, 10.412, 5.043], [9.603, 7.129, 6.154], [1.224, 1.767, 6.407], [6.442, 8.994, 3.171], [3.633, 8.044, 0.734], [1.099, 10.721, 2.89], [9.283, 8.581, 0.794], [7.317, 1.776, 7.281], [6.875, 5.431, 6.6], [3.679, 5.216, 8.425], [5.858, 2.901, 10.462], [3.248, 4.687, 2.68], [9.552, 1.146, 10.416], [1.306, 9.501, 5.933], [0.68, 5.84, 0.435], [1.364, 10.111, 10.544], [9.199, 3.222, 4.446], [3.997, 0.496, 8.441], [9.678, 10.279, 7.922], [6.306, 4.742, 3.389], [0.959, 7.103, 8.528], [10.108, 3.789, 8.101], [6.631, 10.175, 9.768], [6.197, 1.496, 3.357], [8.51, 6.194, 9.363], [9.176, 6.378, 3.198], [4.069, 6.986, 5.497], [1.302, 4.976, 5.519], [6.852, 8.893, 6.665]], "O": [[5.882, 1.31, 9.001], [3.077, 9.867, 7.177], [3.245, 1.782, 7.003], [8.574, 8.993, 5.431], [10.288, 7.398, 9.977], [8.265, 4.672, 7.946], [2.278, 1.414, 2.11], [2.087, 0.455, 4.85], [5.451, 9.481, 8.191], [0.275, 2.294, 0.357], [7.923, 7.24, 7.421], [8.586, 10.094, 10.239], [4.841, 10.613, 3.009], [10.034, 4.142, 2.564], [7.484, 7.568, 10.57], [4.702, 3.343, 3.911], [2.544, 9.687, 1.528], [7.686, 10.515, 7.663], [10.815, 8.55, 7.266], [5.832, 6.045, 4.853], [2.381, 6.628, 1.636], [8.452, 5.266, 4.925], [2.645, 6.996, 7.263], [3.936, 3.494, 9.609], [4.813, 9.951, 10.828], [1.749, 3.627, 3.829], [0.254, 0.181, 9.144], [10.602, 0.224, 6.184], [10.393, 1.427, 3.411], [2.729, 6.016, 4.251], [7.857, 2.153, 0.271], [6.076, 3.447, 6.804], [5.038, 4.928, 1.684], [0.018, 5.705, 7.225], [5.352, 7.718, 1.923], [6.85, 4.761, 10.372], [1.796, 5.299, 9.525], [5.135, 6.478, 7.407], [10.668, 10.234, 1.127], [0.055, 9.381, 4.043], [1.924, 4.03, 1.084], [7.626, 10.76, 3.295], [2.728, 8.604, 4.636], [5.452, 8.798, 5.129], [7.518, 3.085, 3.099], [2.303, 8.412, 9.785], [10.619, 7.116, 1.849], [5.224, 1.909, 1.355], [1.091, 2.818, 8.356], [3.196, 4.419, 6.465], [9.845, 4.737, 10.362], [8.311, 1.562, 5.401], [7.649, 5.616, 1.944], [5.402, 1.13, 5.423], [0.035, 6.546, 4.583], [9.096, 1.904, 8.396], [2.84, 0.98, 10.23], [10.76, 3.337, 5.922], [4.562, 6.796, 10.109], [8.278, 8.2, 2.623]], "Sn": [[0.746, 2.804, 2.309], [1.999, 2.997, 10.108], [6.119, 6.329, 0.617], [4.41, 2.92, 5.841], [9.234, 10.723, 4.539], [3.901, 0.445, 1.276]]}}, "structure_relaxed_by_dft": {"cubic_cell_side_angstrom": 10.811, "positions_angstrom": {"In": [[8.526, 3.894, 1.013], [3.945, 8.134, 8.407], [1.424, 7.514, 3.278], [3.989, 10.395, 5.031], [9.565, 7.095, 6.126], [1.2, 1.748, 6.394], [6.437, 8.956, 3.177], [3.631, 8.026, 0.732], [1.083, 10.698, 2.885], [9.264, 8.564, 0.781], [7.303, 1.789, 7.277], [6.851, 5.428, 6.584], [3.691, 5.197, 8.422], [5.848, 2.898, 10.456], [3.25, 4.688, 2.665], [9.535, 1.141, 10.388], [1.294, 9.465, 5.919], [0.69, 5.823, 0.428], [1.357, 10.086, 10.521], [9.183, 3.218, 4.438], [3.982, 0.51, 8.409], [9.65, 10.212, 7.924], [6.3, 4.738, 3.378], [0.957, 7.081, 8.499], [10.085, 3.78, 8.083], [6.608, 10.179, 9.767], [6.191, 1.494, 3.352], [8.486, 6.183, 9.335], [9.176, 6.361, 3.172], [4.058, 6.985, 5.477], [1.308, 4.97, 5.513], [6.824, 8.881, 6.67]], "O": [[5.867, 1.317, 8.988], [3.063, 9.846, 7.156], [3.224, 1.781, 6.974], [8.531, 8.96, 5.412], [10.258, 7.396, 9.943], [8.235, 4.653, 7.917], [2.282, 1.415, 2.112], [2.068, 0.454, 4.833], [5.433, 9.477, 8.196], [0.278, 2.276, 0.367], [7.898, 7.231, 7.418], [8.57, 10.068, 10.201], [4.833, 10.577, 3.012], [10.031, 4.158, 2.558], [7.461, 7.565, 10.547], [4.698, 3.339, 3.896], [2.522, 9.652, 1.542], [7.668, 10.509, 7.639], [10.778, 8.509, 7.241], [5.815, 6.042, 4.836], [2.388, 6.6, 1.621], [8.435, 5.27, 4.916], [2.621, 6.999, 7.208], [3.935, 3.468, 9.595], [4.813, 9.917, 0.034], [1.76, 3.621, 3.831], [0.266, 0.181, 9.108], [10.558, 0.209, 6.188], [10.366, 1.437, 3.413], [2.727, 6.008, 4.233], [7.833, 2.126, 0.285], [6.049, 3.451, 6.791], [5.041, 4.888, 1.657], [0.006, 5.685, 7.208], [5.338, 7.683, 1.931], [6.846, 4.751, 10.329], [1.806, 5.294, 9.491], [5.129, 6.479, 7.399], [10.632, 10.22, 1.124], [0.036, 9.346, 4.033], [1.929, 4.02, 1.073], [7.613, 10.734, 3.283], [2.722, 8.595, 4.605], [5.436, 8.778, 5.129], [7.516, 3.082, 3.082], [2.293, 8.386, 9.765], [10.613, 7.114, 1.829], [5.212, 1.897, 1.36], [1.094, 2.805, 8.339], [3.198, 4.427, 6.458], [9.831, 4.729, 10.334], [8.282, 1.568, 5.392], [7.643, 5.604, 1.929], [5.396, 1.126, 5.423], [0.046, 6.531, 4.567], [9.069, 1.922, 8.402], [2.841, 0.967, 10.213], [10.734, 3.333, 5.91], [4.551, 6.767, 10.079], [8.268, 8.18, 2.609]], "Sn": [[0.754, 2.802, 2.313], [2.0, 2.969, 10.089], [6.108, 6.31, 0.609], [4.392, 2.916, 5.819], [9.205, 10.698, 4.544], [3.891, 0.436, 1.294]]}}, "run_times": ["r²SCAN response to a field in our DFT code, 3 runs (98 atoms): 27 to 31 s each on one H100."]}